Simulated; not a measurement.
{"formula": "BaMoTeO5F2", "space_group": "P2_1/c", "property": "band gap under pressure", "method": {"name": "r²SCAN, from cells of slightly less and more volume with the shape and atoms relaxed, at 0 K", "program": "dft", "known_error": "In our tests of r²SCAN on nine mostly stiff crystals without moments, the gap's dE/d ln V was on average 1.0 eV from the measured one and its dE/dP 7 meV per GPa, though a soft crystal's error per GPa can be many times that."}, "notes": ["The slopes leave out spin–orbit coupling, which can change them.", "The remaining notes are on the crystal's structure and ground state.", "In a wide-gap oxide of Ti, V, Nb, Ta, Mo or W, the gap in r²SCAN is typically 0 to 15% below the measured edge of absorption, by our tests."], "structure": {"cell": {"a": 5.46, "b": 10.113, "c": 12.326, "beta": 115.94}, "sites": [["Ba", "4e", 0.0822, 0.0411, 0.346], ["Mo", "4e", 0.3833, 0.2383, 0.644], ["Te", "4e", 0.4311, 0.6136, 0.5688], ["O", "4e", 0.2771, 0.1008, 0.1481], ["O", "4e", 0.2874, 0.1634, 0.759], ["O", "4e", 0.2699, 0.7408, 0.765], ["O", "4e", 0.2898, 0.5155, 0.4054], ["O", "4e", 0.4062, 0.2483, 0.9862], ["F", "4e", 0.0099, 0.6718, 0.9746], ["F", "4e", 0.4175, 0.0336, 0.6016]], "relaxed_in": "r²SCAN", "starting_structure": "a measured one from the Crystallography Open Database"}, "values": {"gap_slope_with_pressure_meV_per_GPa": -57.2, "gap_slope_with_log_volume_eV": 2.13, "least_direct_gap_slope_with_log_volume_eV": 2.13, "hydrostatic_bulk_modulus_GPa": 37.3}, "ground_state": {"method": "r²SCAN", "program": "dft", "energy_above_hull_meV_per_atom": 0, "band_gap_eV": 3.03, "band_gap_with_spin_orbit_eV": 3.02, "magnetic_order": "none"}, "notes_on_the_results": {"notes": ["With 2% less and more volume (steps of 0.02 in ln V), and the shape and atoms relaxed, the pressure changes by +0.80 and −0.69 GPa, which is a bulk modulus of 37.3 GPa. Each 1% of volume changes a by 0.49%, b by 0.44% and c by 0.17%, and the angles too.", "The r²SCAN gap changes by −47 meV when squeezed and by +39 meV when stretched, so dE/d ln V is 2.13 eV and dE/dP is −57.2 meV per GPa.", "The gap stays direct, so the least direct gap has nearly the same slope."]}, "run_times": {"this_property": ["r²SCAN relaxation in a fixed cell, 7 runs (40 atoms, 72 k-points): from 44 s (4 steps) to 1.8 min (9 steps) on 16 vCPUs (AMD EPYC), summing to 9.4 min.", "r²SCAN single point with band energies, 3 runs (40 atoms, 16 k-points, bands at 73 k-points): 32 to 36 s each on 16 vCPUs (AMD EPYC), summing to 1.7 min.", "Together these used 3.0 vCPU-hours."]}}